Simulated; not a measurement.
{"formula": "C6H12Cl4Hg2N4", "space_group": "Fddd", "property": "band gap", "method": {"name": "HSE06, without phonons or spin–orbit coupling, but for the values that name the coupling", "program": "dft", "known_error": "In our tests on 150 semiconductors to which it gave 1 to 4 eV, HSE06 missed the measured gap by 0.3 eV on average, and was up to about 1 eV too narrow in ionic ones."}, "notes": ["HSE06's band edges were sought on its k-mesh, at points where the ground state's bands lie at or near their edges, and where its own levels pointed to a narrower gap. So a place that symmetry doesn't fix is usually taken from those bands, and is only rough.", "The change that spin–orbit coupling makes to the gap is from HSE06 made self-consistent with it.", "Coordinates of k are in the reciprocal axes of the conventional cell."], "values": {"band_gap_eV": 3.75, "gap_type": "indirect, but nearly direct", "valence_top_at": "near k = (0.38, 0.52, 0.16)", "conduction_bottom_at": "Γ", "least_direct_gap_eV": 3.77, "least_direct_gap_at": "Γ", "band_gap_with_spin_orbit_eV": 3.73, "least_direct_gap_with_spin_orbit_eV": 3.76}, "structure": {"origin_choice": 2, "cell": {"a": 7.467, "b": 10.718, "c": 31.183}, "sites": [["Hg", "16g", 0.125, 0.125, 0.2913], ["C", "16e", 0.3972, 0.125, 0.125], ["C", "16f", 0.125, 0.4682, 0.125], ["C", "16g", 0.125, 0.125, 0.5705], ["N", "32h", 0.0098, 0.045, 0.6527], ["H", "32h", 0.0634, 0.3164, 0.3954], ["H", "32h", 0.0408, 0.0661, 0.5502], ["H", "32h", 0.0406, 0.3402, 0.6453], ["Cl", "32h", 0.076, 0.2971, 0.0347]], "relaxed_in": "r²SCAN+rVV10", "starting_structure": "a measured one from the Crystallography Open Database"}, "ground_state": {"method": "r²SCAN+rVV10", "program": "dft", "energy_above_hull_meV_per_atom": 260, "band_gap_eV": 2.78, "band_gap_with_spin_orbit_eV": 2.77, "magnetic_order": "none"}, "run_times": {"this_property": ["HSE06 single point with band energies, 2 runs (56 atoms): 34 s (9 k-points, bands at 1 k-point) and 84 s (15 k-points, bands at 6 k-points) on 16 vCPUs (Intel Xeon).", "HSE06+SOC single point with band energies (56 atoms, 9 k-points, bands at 1 k-point): 2.5 min on 32 vCPUs (Intel Xeon).", "Together these used 1.9 vCPU-hours."]}}